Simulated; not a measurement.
{"formula": "La8O8Te3Se", "space_group": "P4/mmm", "property": "effective masses", "method": {"name": "r²SCAN without spin–orbit coupling or phonons, as the bare bands' conductivity masses, averaged over each edge's carriers at 300 K", "program": "The DFT code and BoltzTraP2 26.3.1", "known_error": "In our tests against HSE06 with spin–orbit coupling, r²SCAN's mean masses were 8% off for the electrons of 12 semiconductors and 13% off for the holes of nine, which were mostly too light."}, "notes": ["A carrier's mass is the harmonic mean over directions.", "The distance to the next band is the least at one k-point, among the states within 0.1 eV of the edge.", "Spin–orbit coupling on its heavy atoms can change the masses markedly.", "Values are capped at 50 mₑ. A heavier mass is only rough, and the interpolation's noise can make it far too light.", "The calculated cell is nearly 4 copies of a smaller one. That folds the bands, so the next band can be the same one, brought from another wavevector.", "The remaining notes are on the crystal's structure and ground state.", "The gap in r²SCAN is typically 20 to 30% too narrow, by our tests.", "With spin–orbit coupling a gap in r²SCAN is usually too narrow, so it needn't be nearer the real one than the gap without."], "structure": {"cell": {"a": 4.105, "c": 26.143}, "sites": [["La", "2g", 0, 0, 0.1727], ["La", "2g", 0, 0, 0.3331], ["La", "2h", 0.5, 0.5, 0.0802], ["La", "2h", 0.5, 0.5, 0.4254], ["O", "4i", 0, 0.5, 0.1264], ["O", "4i", 0, 0.5, 0.3793], ["Te", "1a", 0, 0, 0], ["Te", "2h", 0.5, 0.5, 0.2529], ["Se", "1b", 0, 0, 0.5]], "relaxed_in": "r²SCAN", "starting_structure": "a calculated one from the Materials Project"}, "values": {"electron_mass_mₑ": 1.0, "electron_masses_by_direction_mₑ": {"in the ab plane": 0.7, "along c": "over 50"}, "electron_density_of_states_mass_mₑ": 1.0, "effective_density_of_conduction_states_at_300_K_per_cm3": 2.7e+19, "distance_to_the_next_conduction_band_eV": 0.09, "hole_mass_mₑ": 0.64, "hole_masses_by_direction_mₑ": {"in the ab plane": 0.43, "along c": "over 50"}, "hole_density_of_states_mass_mₑ": 4.0, "effective_density_of_valence_states_at_300_K_per_cm3": 2e+20, "distance_to_the_next_valence_band_eV": 0.0}, "ground_state": {"method": "r²SCAN", "program": "dft", "energy_above_hull_meV_per_atom": 4, "magnetic_order": "none"}, "notes_on_the_results": {"notes": ["Electrons: 0.70 mₑ in the ab plane and 130 along c, with a harmonic mean of 1.04. Their density-of-states mass, with all bands and valleys, is 1.05 mₑ. At the edge's own wavevector, the next band lies 0.11 eV higher. Among the states within 0.1 eV of the edge, that vertical distance falls to about 0.09 eV.", "Holes: 0.43 mₑ in the ab plane and 140 along c, with a harmonic mean of 0.64. Their density-of-states mass, with all bands and valleys, is 4.03 mₑ. At the edge's own wavevector, the next band lies 0.08 eV lower. Among the states within 0.1 eV of the edge, that vertical distance falls to zero."]}, "run_times": {"this_property": ["r²SCAN single point with band energies, 6 runs (20 atoms, 32 k-points): from 12 s (bands at 25 k-points) to 83 s (bands at 320 k-points) on 16 vCPUs (AMD EPYC), summing to 4.7 min.", "r²SCAN single point with band energies (20 atoms, 32 k-points, bands at 1 k-point): 18 s on 4 vCPUs (AMD EPYC).", "BoltzTraP2, band interpolation and Boltzmann transport (20 atoms, 13 bands, 552 irreducible k-points): 12 s on 4 vCPUs (AMD EPYC).", "Together these used 77 vCPU-minutes."]}}